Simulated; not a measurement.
{"layers_of": "Br", "formula": "Br", "series": "Only the coverage changes.", "face": "C49-TiSi₂(021)", "about": "Part of a network of reactions for the thermal atomic layer deposition of TiSi2 on itself. The slab was cut from the crystal at rev-vdW-DF2's lattice (a = 3.537, b = 13.585, c = 3.572 Å), and is 8.6 Å thick, with its lowest 56% of atoms held and Si outermost. In rev-vdW-DF2 it had the lowest surface energy, by only 0.1%, of 34 endings of 9 low-index faces that aren't polar, each in its smallest cell, at chemical potentials midway between those of the film's equilibria with its two neighbouring solids. In rev-vdW-DF2's tests of this slab with Cl, CO and an adatom, a finer k-mesh than the energies' moved an energy of adsorption by up to 0.010 eV (0.7%), a wider cell (where the site was the same) by 0.01 eV (0.8%), and more held layers by 0.04 eV (3.3%), where the percentages are of those energies' mean size. By rev-vdW-DF2's static energies this ending would take up more Si even at the film's Si-poor limit, so a lone fragment here binds to a face that would probably be partly covered. The solid TiSi2 of a cycle's reactions is the usual form, against which this one's static energy is -0.015 eV an atom in rev-vdW-DF2. The film is taken to be this form of the crystal, though it may grow in another, or be amorphous.", "method": "Plane-wave PAW DFT in our DFT code. rev-vdW-DF2 made the structures and vibrations, from starts that learned potentials proposed, and r²SCAN+rVV10, optB88-vdW and RPBE are single points on those structures. optB88-vdW is close kin to rev-vdW-DF2, so their agreement shows little. RPBE has no dispersion, so it binds large fragments too weakly, to the slab and to each other. A star marks what is adsorbed. Energies are electronic, with no zero-point energy unless they say so. PET-MAD ran with D3 dispersion. The slab is Ti30Si60, with its lowest 50 atoms held, in a cell of 1.36 nm² by 25 Å, with a dipole correction. Its k-mesh is 2×2 shifted for structures and 3×3 for energies, which are extrapolated from a Gaussian smearing of 0.2 eV. Each energy had a search for lower electronic states. rev-vdW-DF2's also tested for a magnet, and the other methods have spin only where it found one. Each layer is the lowest that was found with every copy whole and touching the slab, and with no atom of the slab over about 1.8 Å from its site. It has to repeat with the cell, so an order that doesn't fit is missed. Copies may not come within bonding distance, of about 1.25 single bonds, except by metal, Si or B atoms, or as bare P. Nothing here tests a layer against breaking up, or against a compound of the film.", "known_errors": ["Against 9 binding energies of H, O and small molecules on Ru, Rh and Ir, derived from measurements, the mean absolute error was 0.33 eV (29% of the mean size) in rev-vdW-DF2, 0.49 (43%) in r²SCAN+rVV10, 0.33 (29%) in optB88-vdW and 0.29 (25%) in RPBE. In rev-vdW-DF2, all of them were too strong. RPBE's error is mostly that of NH₃ and two alkanes, which it binds too weakly or not at all. In rev-vdW-DF2, 7 differences between them of over 0.2 eV (0.61 on average) were 25% off, and 100% had the right sign. So rev-vdW-DF2 missed our pass mark (0.2 eV and 25%, with differences under 50% off and 85% right in sign). Trends between faces are barely tested. No measured case had a halogen, a precursor or a large ligand, or was on Mo or a compound.", "Against the 7 densest layers seen in vacuum on Ru and Rh, the mean absolute error was 0.10 of a layer (17% of the mean size) in rev-vdW-DF2, 0.14 (23%) in r²SCAN+rVV10, 0.10 (17%) in optB88-vdW and 0.08 (14%) in RPBE. Ours end where one more molecule binds by under 30 kT, partly at assumed temperatures, and Cl's and Br's were 56% and 31% too dense in rev-vdW-DF2, though slow sticking may limit the measured ones. Against 2 measured falls of binding with coverage on Ru, the mean absolute error was 0.18 eV (41% of the mean size) in rev-vdW-DF2, 0.15 (34%) in r²SCAN+rVV10, 0.18 (40%) in optB88-vdW and 0.07 (16%) in RPBE. So rev-vdW-DF2 met our pass mark (20% in the layers, and 0.2 eV and 50% in the falls). No measured case was of a large ligand, or on Mo or a compound.", "For 42 random fragments and faces, a search twice as long from another seed differed by 0.010 eV a copy on average over 216 counts (4% of their mean change with coverage), and 0.24 at worst, where no atom of the slab had moved by over 0.8 Å. Where one had, it was 0.037 eV a copy on average over 69 counts (11% of their mean change with coverage), and 0.23 at worst.", "In 54 random cases with no spin in the narrower cells, VASP's r²SCAN+rVV10 gave the changes in a copy's mean energy with coverage within 0.011 eV of this program's on average (2.4% of their mean size), and 0.05 eV at worst."], "search": "At each count the learned potential PET-MAD began 64 to 80 relaxations, of ordered and random arrangements and of changes to the lowest. Another learned potential also ranked the lowest, with short anneals. DFT relaxed up to 4 of each count, and a lower one may exist.", "reaction": "½ Br2(g) → Br*", "how_to_read": "A further copy's energy is the mean for those added since the row before. Structures have z from the clean slab's highest atom. Only the last listed copy vibrates, with everything else still, and it needn't be a typical one.", "clean_face_in_rev-vdW-DF2": {"sides_Å": [[11.71, 0.0], [-1.65, 11.59]], "repeats_of_its_smallest_cell": 5, "work_function_eV": 4.95, "highest_atoms_Å": "Si 8.72 1.95 -2.32; Si 6.04 4.27 -2.32; Si 9.74 11.22 -2.32; Si 0.70 8.90 -2.32; Si 3.37 6.58 -2.32; Si 4.95 11.10 -1.83; Si 3.93 1.83 -1.83; Si 7.62 8.78 -1.83; Si 10.29 6.46 -1.83; Si 1.26 4.14 -1.83; Ti 3.24 9.13 -1.30; Ti 0.57 11.44 -1.30; Ti 5.91 6.81 -1.30; Ti 8.58 4.49 -1.31; Ti 11.25 2.17 -1.31; Ti 6.46 2.05 -1.03; Ti 3.79 4.37 -1.03; Ti 7.48 11.32 -1.03; Ti 10.16 9.00 -1.03; Ti 1.12 6.68 -1.03; Si 4.80 0.13 -0.28; Si 2.12 2.45 -0.28; Si 5.81 9.41 -0.28; Si 8.49 7.08 -0.28; Si -0.55 4.76 -0.28; Si 0.87 9.10 0.00; Si 9.91 11.42 0.00; Si 3.55 6.78 0.00; Si 6.22 4.46 0.00; Si 8.89 2.14 0.00"}, "layers": [{"copies": 1, "per_nm²": 0.7, "each_further_copy_eV": {"rev-vdW-DF2": -2.05, "r²SCAN+rVV10": -2.23, "optB88-vdW": -2.03, "RPBE": -1.6, "range": "0.63 eV, 32% of their mean size (0.20 eV without RPBE)", "signs": "agree"}, "in_rev-vdW-DF2": {"copies_by_their_bonds": {"Br to 1 Si and 1 Ti": 1}, "bonds_to_the_slab_Å": {"Br–Si": "2.34", "Br–Ti": "2.73"}, "mean_bader_charge_e": -0.6, "work_function_eV": 4.85, "largest_move_of_a_slab_atom_Å": 0.31, "the_last_copy's_wavenumbers_cm-1": "64 89 174", "structure_Å": "Br 0.22 5.65 1.38"}}, {"copies": 5, "per_nm²": 3.7, "each_further_copy_eV": {"rev-vdW-DF2": -1.96, "r²SCAN+rVV10": -2.14, "optB88-vdW": -1.94, "RPBE": -1.46, "range": "0.68 eV, 36% of their mean size (0.20 eV without RPBE)", "signs": "agree"}, "mean_of_all_copies_eV": {"rev-vdW-DF2": -1.98, "r²SCAN+rVV10": -2.16, "optB88-vdW": -1.96, "RPBE": -1.49}, "in_rev-vdW-DF2": {"copies_by_their_bonds": {"Br to 1 Si and 1 Ti": 5}, "bonds_to_the_slab_Å": {"Br–Si": "2.34", "Br–Ti": "2.73"}, "to_the_nearest_other_copy_Å": "3.54", "mean_bader_charge_e": -0.6, "work_function_eV": 4.48, "largest_move_of_a_slab_atom_Å": 0.36, "the_last_copy's_wavenumbers_cm-1": "85 95 169", "structure_Å": "Br 5.54 0.99 1.37; Br 9.23 7.94 1.37; Br 6.56 10.26 1.37; Br 2.87 3.31 1.37; Br 0.20 5.62 1.37"}}, {"copies": 7, "per_nm²": 5.2, "each_further_copy_eV": {"rev-vdW-DF2": -1.77, "r²SCAN+rVV10": -1.91, "optB88-vdW": -1.81, "RPBE": -1.46, "range": "0.45 eV, 26% of their mean size (0.14 eV without RPBE)", "signs": "agree"}, "mean_of_all_copies_eV": {"rev-vdW-DF2": -1.92, "r²SCAN+rVV10": -2.09, "optB88-vdW": -1.91, "RPBE": -1.48}, "in_rev-vdW-DF2": {"copies_by_their_bonds": {"Br to 1 Si and 1 Ti": 5, "Br to 1 Si": 2}, "bonds_to_the_slab_Å": {"Br–Si": "2.31 to 2.34", "Br–Ti": "2.72 to 2.73"}, "to_the_nearest_other_copy_Å": "3.51 to 4.07", "mean_bader_charge_e": -0.59, "work_function_eV": 4.98, "largest_move_of_a_slab_atom_Å": 0.36, "the_last_copy_is_bonded": "Br to 1 Si", "the_last_copy's_wavenumbers_cm-1": "39 45 172", "structure_Å": "Br 2.87 3.32 1.36; Br 9.20 2.51 2.35; Br 6.56 10.28 1.36; Br 0.22 5.63 1.36; Br 9.22 7.93 1.37; Br 5.56 0.99 1.36; Br 3.87 7.14 2.35"}}, {"copies": 10, "per_nm²": 7.4, "each_further_copy_eV": {"rev-vdW-DF2": -1.53, "r²SCAN+rVV10": -1.67, "optB88-vdW": -1.57, "RPBE": -1.12, "range": "0.55 eV, 37% of their mean size (0.14 eV without RPBE)", "signs": "agree"}, "mean_of_all_copies_eV": {"rev-vdW-DF2": -1.8, "r²SCAN+rVV10": -1.96, "optB88-vdW": -1.81, "RPBE": -1.37}, "in_rev-vdW-DF2": {"copies_by_their_bonds": {"Br to 1 Si and 1 Ti": 5, "Br to 1 Si": 5}, "bonds_to_the_slab_Å": {"Br–Si": "2.28 to 2.33", "Br–Ti": "2.72"}, "to_the_nearest_other_copy_Å": "3.54", "mean_bader_charge_e": -0.58, "work_function_eV": 5.34, "largest_move_of_a_slab_atom_Å": 0.35, "the_last_copy_is_bonded": "Br to 1 Si", "the_last_copy's_wavenumbers_cm-1": "36 85 180", "structure_Å": "Br 0.21 5.64 1.36; Br 9.25 7.96 1.36; Br 2.83 -2.14 2.34; Br 10.21 11.77 2.34; Br 5.55 1.00 1.36; Br 3.85 7.13 2.34; Br 6.58 10.28 1.36; Br 2.88 3.32 1.36; Br 6.52 4.81 2.34; Br 9.19 2.50 2.34"}}, {"copies": 12, "per_nm²": 8.8, "mean_of_all_copies_eV": {"rev-vdW-DF2": -1.64, "r²SCAN+rVV10": -1.8, "optB88-vdW": -1.66, "RPBE": -1.17}, "in_rev-vdW-DF2": {"copies_by_their_bonds": {"Br to 1 Si": 8, "Br to 1 Si and 2 Ti": 2, "Br to 1 Si and 1 Ti": 2}, "bonds_to_the_slab_Å": {"Br–Si": "2.27 to 2.47", "Br–Ti": "2.64 to 2.70"}, "to_the_nearest_other_copy_Å": "3.25 to 3.64", "mean_bader_charge_e": -0.58, "work_function_eV": 5.34, "largest_move_of_a_slab_atom_Å": 1.11, "the_last_copy_is_bonded": "Br to 1 Si", "the_last_copy's_wavenumbers_cm-1": "53 78 179", "structure_Å": "Br 6.40 4.52 2.39; Br 5.83 9.42 1.87; Br 8.98 10.39 0.99; Br 8.00 1.08 0.99; Br 0.35 5.75 1.28; Br 9.89 3.36 2.64; Br 3.58 6.83 2.40; Br 8.95 7.21 1.68; Br 4.86 0.60 1.69; Br 2.97 3.47 1.28; Br 0.92 1.00 2.65; Br 0.90 9.30 2.39"}}, {"copies": 13, "per_nm²": 9.6, "mean_of_all_copies_eV": {"rev-vdW-DF2": -1.56, "r²SCAN+rVV10": -1.71, "optB88-vdW": -1.57, "RPBE": -1.06}, "in_rev-vdW-DF2": {"copies_by_their_bonds": {"Br to 1 Si": 7, "Br to 1 Si and 1 Ti": 3, "Br to 1 Si and 2 Ti": 3}, "bonds_to_the_slab_Å": {"Br–Si": "2.27 to 2.52", "Br–Ti": "2.59 to 2.82"}, "to_the_nearest_other_copy_Å": "3.05 to 3.52", "mean_bader_charge_e": -0.58, "work_function_eV": 5.3, "largest_move_of_a_slab_atom_Å": 1.08, "the_last_copy_is_bonded": "Br to 1 Si and 2 Ti", "the_last_copy's_wavenumbers_cm-1": "117 149 185", "structure_Å": "Br 3.58 6.71 2.41; Br 4.70 0.19 1.89; Br 9.40 7.57 1.35; Br 7.07 5.62 2.67; Br 0.80 9.13 2.41; Br 0.87 0.84 2.67; Br 5.50 3.31 0.95; Br 9.86 3.28 2.61; Br 0.35 5.80 1.26; Br 2.48 3.42 1.35; Br 5.89 9.31 1.89; Br 7.90 1.01 0.95; Br 8.87 10.55 0.95"}}, {"copies": 14, "per_nm²": 10.3, "mean_of_all_copies_eV": {"rev-vdW-DF2": -1.49, "r²SCAN+rVV10": -1.62, "optB88-vdW": -1.5, "RPBE": -0.96}, "in_rev-vdW-DF2": {"copies_by_their_bonds": {"Br to 1 Si": 7, "Br to 1 Si and 2 Ti": 4, "Br to 1 Si and 1 Ti": 3}, "bonds_to_the_slab_Å": {"Br–Si": "2.27 to 2.59", "Br–Ti": "2.52 to 2.84"}, "to_the_nearest_other_copy_Å": "3.04 to 3.41", "mean_bader_charge_e": -0.57, "work_function_eV": 5.13, "largest_move_of_a_slab_atom_Å": 1.24, "the_last_copy_is_bonded": "Br to 1 Si and 2 Ti", "the_last_copy's_wavenumbers_cm-1": "110 128 177", "structure_Å": "Br 4.66 0.12 1.92; Br 5.85 9.29 1.91; Br 9.38 7.62 1.34; Br 2.53 3.44 1.32; Br 8.85 10.59 0.96; Br 7.86 0.95 0.92; Br 0.77 1.11 2.73; Br 5.55 3.26 0.98; Br 7.35 5.53 2.76; Br 9.80 3.19 2.58; Br 4.01 6.19 2.75; Br 0.28 5.74 1.27; Br 0.10 9.47 2.81; Br 2.35 8.26 0.74"}}, {"copies": 15, "per_nm²": 11.1, "mean_of_all_copies_eV": {"rev-vdW-DF2": -1.33, "r²SCAN+rVV10": -1.43, "optB88-vdW": -1.32, "RPBE": -0.76}, "in_rev-vdW-DF2": {"copies_by_their_bonds": {"Br to 1 Ti": 5, "Br to 1 Si and 1 Ti": 5, "Br to 1 Si": 5}, "bonds_to_the_slab_Å": {"Br–Si": "2.30 to 2.36", "Br–Ti": "2.59 to 2.60"}, "to_the_nearest_other_copy_Å": "3.26 to 3.29", "mean_bader_charge_e": -0.51, "work_function_eV": 5.46, "largest_move_of_a_slab_atom_Å": 0.32, "the_last_copy_is_bonded": "Br to 1 Si", "the_last_copy's_wavenumbers_cm-1": "108 110 147", "structure_Å": "Br 8.88 4.83 1.40; Br 3.54 9.47 1.40; Br -0.16 2.52 1.40; Br 6.21 7.15 1.40; Br 2.51 0.20 1.40; Br 9.35 8.08 1.21; Br 5.66 1.12 1.21; Br 0.32 5.76 1.21; Br 6.68 10.40 1.21; Br 2.99 3.44 1.21; Br 11.26 -0.52 2.54; Br 5.92 4.12 2.55; Br 0.57 8.75 2.55; Br 8.59 1.80 2.54; Br 3.24 6.44 2.55"}}], "denser_layers": "With 16 copies PET-MAD's relaxations left no such layer: one of the slab's atoms left its site (27 starts); two copies came within bonding distance (3 starts); a copy rose out of contact with the slab (2 starts). DFT didn't try that count. So the last row is where the search ended, and a real layer may saturate before or after it.", "lower_structures": ["In rev-vdW-DF2, with 15 in the cell, a start in which one of the slab's atoms left its site ended 1.69 eV a cell lower, so that layer is at best metastable."], "whether_the_methods_agree_on_further_copies": {"margin_eV": 0.05, "on_each_member's_sign": {"agree": 4, "disagree": 0}, "on_each_pair's_order": {"agree": 5, "disagree": 0, "too_close_to_tell": 1}}, "doubts": ["Some of these results are doubtful; see the notes after them."], "notes_on_the_results": {"doubts": ["With 12, 13, 14 in the cell, atoms of the slab move by up to 1.2 Å, which the listed structures don't show. So those energies include a lifting of atoms or a rebuilding of the face, which wasn't searched for itself. They can lie several eV a cell above the lowest, so no further copy's energy is listed between such a row and the next."]}, "run_times": ["a search for a fragment's layers with the learned potential PET-MAD (110 atoms): 2,498 s on 16 vCPUs (AMD EPYC).", "anneals by molecular dynamics, and relaxations with a learned potential, and not DFT, 8 runs (91 to 105 atoms): 81 to 136 s each on one shared H100.", "relaxations with a learned potential, and not DFT, 8 runs (91 to 105 atoms): 1 to 2 s each on one shared H100.", "rev-vdW-DF2 relaxation of a slab in our DFT code, 29 runs (90 to 105 atoms): 50 to 218 s each on 16 vCPUs (AMD EPYC, Intel Xeon).", "rev-vdW-DF2 single point on a slab in our DFT code, with a search for lower electronic states, 10 runs (90 to 105 atoms): 31 to 1,038 s each on 16 vCPUs (AMD EPYC, Intel Xeon).", "r²SCAN+rVV10 single point on a slab in our DFT code, with a search for lower electronic states, 9 runs (90 to 105 atoms): 119 to 280 s each on 16 vCPUs (AMD EPYC, Intel Xeon).", "optB88-vdW single point on a slab in our DFT code, with a search for lower electronic states, 9 runs (90 to 105 atoms): 33 to 172 s each on 16 vCPUs (AMD EPYC, Intel Xeon).", "RPBE single point on a slab in our DFT code, with a search for lower electronic states, 9 runs (90 to 105 atoms): 30 to 104 s each on 16 vCPUs (AMD EPYC, Intel Xeon).", "rev-vdW-DF2 force constants of an adsorbate by finite differences in our DFT code, 8 runs (91 to 105 atoms): 69 to 158 s each on 16 vCPUs (AMD EPYC, Intel Xeon)."]}